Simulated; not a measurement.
{"formula": "Ba2InO", "space_group": "Cmcm", "property": "Bader charges", "method": {"name": "r²SCAN+rVV10, with Bader's analysis of the density", "program": "our DFT code", "known_error": "In our tests on over 100 crystals, our DFT code's and VASP's mean charges of an element differed by 0.01 e in the median, and by about 0.3 e at most, in perchlorates, where our DFT code's match a calculation with all the electrons."}, "notes": ["Sites are numbered by element in the order of the structure's list, and are given only where an element's atoms differ by 0.05 e or more.", "A Bader charge is not an oxidation state: in a salt it's usually smaller, and in an alloy it also counts how the atoms share the space.", "Our own script averages the atoms' charges, and gives any maximum of the density on a bond between two like atoms of a non-metal or metalloid to those atoms.", "Electrons between the atoms, as in an electride, count as an atom's unless the density has a maximum there."], "values": {"mean_charges_e": {"Ba": 1.23, "In": -0.99, "O": -1.47}, "charges_of_unlike_sites_e": {"Ba1": 1.17, "Ba2": 1.3}, "mean_basin_volumes_Å3": {"Ba": 28.6, "In": 40.7, "O": 17.1}}, "structure": {"cell": {"a": 4.02, "b": 21.277, "c": 5.376}, "sites": [["Ba", "4c", 0, 0.1053, 0.25], ["Ba", "4c", 0, 0.2891, 0.25], ["In", "4c", 0, 0.4596, 0.25], ["O", "4c", 0, 0.7093, 0.25]], "relaxed_in": "r²SCAN+rVV10", "starting_structure": "a calculated one from the Alexandria database"}, "ground_state": {"method": "r²SCAN+rVV10", "program": "our DFT code", "energy_above_hull_meV_per_atom": 96, "magnetic_order": "none"}, "run_times": {"this_property": ["Our DFT code, r²SCAN+rVV10 single point with Bader charges (8 atoms, 384 k-points): 39 s on 4 vCPUs (AMD EPYC)."]}}